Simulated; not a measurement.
{"formula": "Sr2Ca", "space_group": "I4/mmm", "property": "a calculation that gave no result", "of": {"calculation": "magnetocrystalline anisotropy", "settings": {"functional": "r2SCAN", "self-consistent": false}}, "method": {"name": "magnetocrystalline anisotropy, for the crystal as relaxed in r²SCAN", "program": "dft"}, "caution": "The crystal's structure or ground state is in some doubt; see the notes after the results.", "structure": {"cell": {"a": 4.223, "c": 17.523}, "sites": [["Sr", "4e", 0, 0, 0.3393], ["Ca", "2a", 0, 0, 0]], "relaxed_in": "r²SCAN", "starting_structure": "a calculated one from the Alexandria database"}, "ground_state": {"method": "r²SCAN", "program": "dft", "energy_above_hull_meV_per_atom": 26, "magnetic_order": "ferromagnetic", "kind_of_order_is_decided_in_this_method": false}, "notes_on_the_results": {"notes": ["The anisotropy is not settled, since the spins' response to spin–orbit coupling could not be solved.", "The remaining notes are on the crystal's structure and ground state.", "The crystal lies 26 meV per atom above another structure of this formula, one from our own calculations in space group P-3m1.", "The magnetic order is undecided, since no order with opposed spins was tried. DFT often gives a metal weak moments that the real one lacks, so this one's may not be real."]}, "run_times": {"this_calculation": ["r²SCAN single point with force-theorem magnetic anisotropy, stopped by an error (3 atoms, 243 k-points, spin-polarised): 9 s on 16 vCPUs (AMD EPYC)."]}}